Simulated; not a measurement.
{"formula": "KLi3Np2S6", "space_group": "C2/m", "property": "Bader charges", "method": {"name": "r²SCAN, with Bader's analysis of the density", "program": "our DFT code", "known_error": "In our tests on over 100 crystals, our DFT code's and VASP's mean charges of an element differed by 0.01 e in the median, and by about 0.3 e at most, in perchlorates, where our DFT code's match a calculation with all the electrons."}, "notes": ["Sites are numbered by element in the order of the structure's list, and are given only where an element's atoms differ by 0.05 e or more.", "A Bader charge is not an oxidation state: in a salt it's usually smaller, and in an alloy it also counts how the atoms share the space.", "Our own script averages the atoms' charges, and gives any maximum of the density on a bond between two like atoms of a non-metal or metalloid to those atoms.", "The values leave out spin–orbit coupling.", "The remaining notes are on the crystal's structure and ground state.", "A partly filled 5f shell has several states in r²SCAN, and a calculation can end in one that is up to 0.1 eV per atom above the lowest, with another gap and another ranking of the magnetic orders.", "The ground state's moments on neptunium are the spins alone, without the orbital moments that spin–orbit coupling brings. The real moments on neptunium, and their order, may be quite different, or they may vanish.", "r²SCAN puts the filled 5f levels of neptunium too high and the empty ones too low, so the real gap may be much wider than r²SCAN's.", "With spin–orbit coupling a gap in r²SCAN is usually too narrow, so it needn't be nearer the real one than the gap without.", "r²SCAN can choose the wrong magnetic order, or give one to a crystal that really has none."], "values": {"mean_charges_e": {"K": 0.81, "Li": 0.9, "Np": 2.03, "S": -1.26}, "charges_of_unlike_sites_e": {"S1": -1.3, "S2": -1.19, "S3": -1.31}, "mean_basin_volumes_Å3": {"K": 21.6, "Li": 4.2, "Np": 19.3, "S": 35.3}}, "structure": {"cell": {"a": 15.968, "b": 4.035, "c": 8.982, "beta": 99.46}, "sites": [["K", "2a", 0, 0, 0], ["Li", "2c", 0, 0, 0.5], ["Li", "4i", 0.3489, 0, 0.2646], ["Np", "4i", 0.3355, 0, 0.6653], ["S", "4i", 0.163, 0, 0.5527], ["S", "4i", 0.1941, 0, 0.1565], ["S", "4i", 0.4976, 0, 0.7204]], "relaxed_in": "r²SCAN", "starting_structure": "a calculated one from the Alexandria database"}, "ground_state": {"method": "r²SCAN", "program": "our DFT code", "energy_above_hull_meV_per_atom": 75, "magnetic_order": "antiferromagnetic"}, "run_times": {"this_property": ["Our DFT code, r²SCAN single point with Bader charges (24 atoms, 80 k-points, spin-polarised): 1.9 min on 16 vCPUs (Intel Xeon)."]}}